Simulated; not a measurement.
{"formula": "C28H20N2", "space_group": "P-1", "property": "effective masses", "method": {"name": "r²SCAN+rVV10 without spin–orbit coupling or phonons, as the bare bands' conductivity masses, averaged over each edge's carriers at 300 K", "program": "The DFT code and BoltzTraP2 26.3.1"}, "notes": ["A carrier's mass is the harmonic mean over directions.", "The distance to the next band is the least at one k-point, among the states within 0.1 eV of the edge.", "Values are capped at 50 mₑ. A heavier mass is only rough, and the interpolation's noise can make it far too light.", "Coordinates of k are in the reciprocal axes of the conventional cell."], "caution": "The crystal's structure or ground state is in some doubt; see the notes after the results.", "structure": {"cell": {"a": 6.746, "b": 8.821, "c": 9.249, "alpha": 67.18, "beta": 68.7, "gamma": 75.74}, "sites": [["C", "2i", 0.0302, 0.0559, 0.263], ["C", "2i", 0.0402, 0.6671, 0.9246], ["C", "2i", 0.0688, 0.838, 0.8509], ["C", "2i", 0.0957, 0.394, 0.1245], ["C", "2i", 0.1335, 0.562, 0.0494], ["C", "2i", 0.169, 0.1146, 0.3074], ["C", "2i", 0.1994, 0.2782, 0.2406], ["C", "2i", 0.2432, 0.6176, 0.2519], ["C", "2i", 0.2679, 0.6303, 0.0968], ["C", "2i", 0.3222, 0.6685, 0.4681], ["C", "2i", 0.3096, 0.2063, 0.7382], ["C", "2i", 0.3768, 0.6808, 0.3033], ["C", "2i", 0.4564, 0.7195, 0.5193], ["C", "2i", 0.4344, 0.2505, 0.8023], ["H", "2i", 0.0011, 0.9272, 0.3199], ["H", "2i", 0.112, 0.5552, 0.3507], ["H", "2i", 0.1711, 0.8848, 0.887], ["H", "2i", 0.1782, 0.6166, 0.5567], ["H", "2i", 0.1587, 0.1592, 0.8184], ["H", "2i", 0.251, 0.0306, 0.3953], ["H", "2i", 0.3048, 0.3209, 0.277], ["H", "2i", 0.3918, 0.7006, -0.0028], ["H", "2i", 0.3811, 0.235, 0.932], ["H", "2i", 0.414, 0.7092, 0.6475], ["N", "2i", 0.3595, 0.2206, 0.5798]], "relaxed_in": "r²SCAN+rVV10", "starting_structure": "a measured one from the Crystallography Open Database"}, "values": {"electron_mass_mₑ": 3.3, "electron_masses_by_direction_mₑ": {"at 15° from [01−1]": 1.7, "at 9° from a": 3.9, "at 4° from [1−1−1]": 16}, "electron_density_of_states_mass_mₑ": 3.8, "effective_density_of_conduction_states_at_300_K_per_cm3": 1.9e+20, "conduction_bottom_at": "zone-boundary point k = (0.5, 0, 0.5)", "distance_to_the_next_conduction_band_eV": 0.68, "hole_mass_mₑ": 7.3, "hole_masses_by_direction_mₑ": {"at 5° from b": 2.8, "at 21° from the normal to the ab plane": 26, "at 4° from the normal to the bc plane": "over 50"}, "hole_density_of_states_mass_mₑ": 9.0, "effective_density_of_valence_states_at_300_K_per_cm3": 6.7e+20, "valence_top_at": "zone-boundary point k = (0.5, 0.5, 0)", "distance_to_the_next_valence_band_eV": 1.12}, "ground_state": {"method": "r²SCAN+rVV10", "program": "dft", "energy_above_hull_meV_per_atom": 199, "magnetic_order": "none"}, "notes_on_the_results": {"notes": ["Holes, whose edge lies at the zone-boundary point k = (0.5, 0.5, 0): 2.78 mₑ at 5° from b, 26.4 at 21° from the normal to the ab plane and 78 at 4° from the normal to the bc plane, with a harmonic mean of 7.31. Their density-of-states mass, with all bands and valleys, is 8.97 mₑ. At the edge's own wavevector, the next band lies 1.26 eV lower. Among the states within 0.1 eV of the edge, that vertical distance falls to about 1.12 eV.", "The remaining notes are on the crystal's structure and ground state.", "Its volume ends 7% smaller than in the measured structure from which it began. The calculation leaves out thermal and zero-point expansion.", "In our tests on crystals of molecules, so narrow a gap in r²SCAN+rVV10 was typically 25 to 40% narrower than HSE06's, which may itself be too narrow."], "on_the_method": {"known_error": "We have no test on crystals of molecules or on bands as narrow as its electrons' and holes', whose masses depend strongly on the functional, and whose real carriers often hop as small polarons."}}, "run_times": {"this_property": ["r²SCAN+rVV10 single point with band energies, 5 runs (50 atoms, 24 k-points): from 12 s (bands at 62 k-points) to 29 s (bands at 320 k-points) on 16 vCPUs (AMD EPYC), summing to 2.0 min.", "BoltzTraP2, band interpolation and Boltzmann transport (50 atoms, 2 bands, 442 irreducible k-points): 5 s on 4 vCPUs (AMD EPYC).", "Together these used 32 vCPU-minutes."]}}